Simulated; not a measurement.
{"title": "A matched pair for the selective deposition of Mo: MoCl₅, with aniline as the inhibitor, on Mo(110) and on bare Al₂O₃", "precursor": "MoCl₅ [molybdenum pentachloride]", "inhibitor": "aniline", "co-reactant": "H₂ [hydrogen]", "series": ["Selective deposition: MoCl₅ [molybdenum pentachloride], after aniline, on two surfaces. The first is bare Mo(110), and the second is each member in turn"], "method": "Plane-wave PAW DFT, on periodic slabs. Learned potentials quenched any glass and proposed the poses and paths, and r²SCAN+rVV10 refined the lowest, so it gives the structures, bond lengths and charges. The other functionals' energies are single points on those structures, with hybrids only where the slab has a gap. A lower pose or path may exist, and only a few sorts of first reaction were searched. On a layer those were up to three sorts at what is left of the surface, and one attack on the inhibitor.", "known_errors": "Such calculations failed our test of whether they predict a measured selectivity. A kinetic rule, which we fixed beforehand, turned their energies into a call of growth on one surface, on the other, or with no selectivity. It was right for 22 of 50 published cases (44%), where always saying “no selectivity” is right for 25. Of the 25 selective cases it got 6 and had 3 backwards, and it called 9 of the other 25 selective. Where all the functionals agreed it was right for 19 of 38. On 24 further cases it got 11, as does that same guess. This tests the slabs, the energies and that rule together, and says nothing of any one energy's accuracy. The simpler comparisons of rates that are given here weren't tested themselves, and neither they nor the methods' agreement should be read as a forecast of whether or where a film grows. Each surface is one small, ideal patch, which is taken to stay as it is. A rate is that of the most reactive site that was found, however scarce, so a face with few such sites can seem as reactive as one with many. Steps, grain boundaries, dirt, later reactions, the precursor's decomposition in the gas and the growth of nuclei are left out, so a ratio of first steps' rates isn't a film's selectivity. This method's transition states missed our check against measurements: r²SCAN+rVV10 put 18 of 19, mostly of small molecules on silicon and metals, lower against the gas than experiments do, and was off by 0.38 eV on average (76% of their mean size, or 3.7 decades in a rate at 250 °C), and rev-vdW-DF2 by 0.30 eV (59%). A second check judged r²SCAN+rVV10's mean errors by pass marks that we fixed beforehand. Its measurements are mostly of small molecules, and its desorptions mostly of weakly bound ones, near 200 K. The 55 free-energy barriers to desorption from metals were 22% off, mostly too high, which passes, but is no better than guessing one value for all (rev-vdW-DF2 was 30% off, mostly too low, and misses). Without Au and Ag r²SCAN+rVV10's error is 32%, which would miss. The 31 on bare oxides and graphite were 18% off, which passes (rev-vdW-DF2 was 29% off, and misses). The 20 prefactors of desorption were 1.5 decades off, mostly too high, which only just passes, but is no better than guessing one value for all. The 16 free-energy barriers to a first reaction on metals were 26% off, mostly too low, which misses (rev-vdW-DF2 was 26% off, mostly too low, and misses). The 14 free-energy barriers to a layer's decomposition on metals were 51% off, mostly too high, which misses, and is no better than guessing one value for all (rev-vdW-DF2 was 50% off, and misses). The worst was four times too high, in a perfect layer that left its fragments no free site, and 3 more layers gave no value. The 10 chances that a precursor reacts at a collision were 4.2 decades off, too high in 8, which misses, and is no better than guessing one value for all (rev-vdW-DF2 was 4.0 decades off, too high in 8, and misses). About half of those references are our estimates from the dose that saturates a face, whereas the calculation is for its best site. The 12 chances that H₂ or CH₄ reacts at a collision with a metal were 1.6 decades off, too high in 12, which passes (rev-vdW-DF2 was 1.0 decades off, too high in 10, and passes). The 43 full layers' densities were 27% off, which misses. On metals the outcome was right for 42 of 43 molecules that react on heating, and 18 of 27 that leave whole, which misses. Another 5 of its slowest cases hadn't ended. No rate was checked for a precursor of Mo, Ru or Hf, on a native oxide, or for any precursor on a layer. ", "definitions": "Energies are electronic ones, in eV, with no zero-point term. A binding energy, a top and a reaction energy count from the surface and the molecule apart, and are negative where they lie lower. A reaction's top is its highest saddle, or what stands in for one, and its products may lie higher still. Its barrier is that top above the whole molecule's bound state, as it's given. No barrier was searched between that state and the gas or a path's start, so the desorption barrier is taken as the binding's size. A reaction's values are those of the site where its path was followed, and its product may lie lower at another. A table of the fastest reaction's rates takes each method's own fastest at each temperature. But on a layer each reaction's way in from the gas was followed too, and gives the top where it's the harder step. A layer's loss counts from the intact layer, with any co-reactant apart. It's that of one of the better-held molecules, so a weaker one may go sooner, and the last ones later. A method that has no value for it is given r²SCAN+rVV10's in the fates. Those and the uptakes are a freshly dosed layer's, before any co-reactant. A star marks what is bound to the surface, and ·H a molecule or ligand that has taken up a hydrogen.", "rates": {"about": "Rates are by transition-state theory, from each named method's energies on r²SCAN+rVV10's structures, with a value for each temperature. The spread is the range of the methods' logarithms. rev-vdW-DF2 and optB88-vdW are close kin, so their agreement shows little. Gases are ideal, with their translation, rigid rotation, symmetry number and spin. Calculated vibrations are r²SCAN+rVV10's harmonic ones, of the whole molecule and of the surface's light atoms that it engages. A small imaginary one counts as real, and any under 50 cm⁻¹ is raised to that. Vibrations from the clean face are r²SCAN+rVV10's harmonic ones for the same sort of state without the inhibitor, so they leave out any entropy that crowding takes. Estimated vibrations come from a rule of ours, which turns a gas's rigid motions into soft vibrations and is fitted to calculated ones, so their prefactors are only typical ones. On 919 calculated states, most of them outside that fit, it misses the free energy's thermal part by 12% on average (about 13-fold in a rate at 280 °C), and by far more with bulky ligands, so it's shifted to match a like calculated state where there is one. Every site is taken to cover 0.2 nm², to match the calculated one, to ignore its neighbours and to trap each molecule that strikes it while it's empty. Desorption follows from that by detailed balance. “At once” marks a constant over kT/h, about 10¹³ s⁻¹, where this theory fails and no spread is given. A reaction's rate is how fast an unreacted site is converted for good, if that were its only reaction. A product can fall back until its by-product leaves, or until a further step uses it up, which is assumed to take a second. Only the time that a site spends unreacted is counted, so a rate can exceed that step's. A reaction with no barrier, whose product lies below the bound molecule, is taken straight from the gas, with no wait as that molecule, so its rate is an upper limit. A layer's group that leaves as a molecule counts as lost only once it's in the gas. An H atom that splits off an arriving molecule on a metal is assumed not to return. The rate includes the wait for a molecule, so it can't exceed the collisions, and methods that all reach that limit may still differ on the barrier. Tunnelling, other conformers and a weakly bound molecule's free gliding are left out, so the spread isn't the whole error. These are single steps on an ideal face, and not rates of growth.", "celsius": [250, 400, 550], "pressures_Pa": {"precursor": 10, "inhibitor": 100, "co-reactant": 100}}, "surfaces": {"Mo(110)": {"is": "bare Mo(110)", "work_function_eV": {"r²SCAN+rVV10": 4.74}}, "bare Al₂O₃": {"is": "bare amorphous Al₂O₃", "note": "This is one patch of 1.1 nm² of one glass, whose sites differ from each other and from other patches'.", "slab's_band_edges_from_the_vacuum_eV": {"r²SCAN+rVV10": {"highest_filled": -7.2, "lowest_empty": -2.87}, "HSE06-D3(BJ)": {"highest_filled": -8.03, "lowest_empty": -2.64}}}}, "precursor_on_the_clean_surfaces": {"Mo(110)": {"cell": "1.12 nm², 64 atoms before the gas, 3×3 k-points and 510 eV", "doubts": ["Some of these results are doubtful; see the notes after them."], "whole_molecule": {"held_by": "4 bonds between its Mo and the face's Mo and 8 bonds between its Cl and the face's Mo", "shortest_distances_Å": {"its Mo to the face's Mo": 2.58, "its Cl to the face's Mo": 2.41}, "its_most_stretched_bond": "Mo–Cl, by 16%", "bader_charge_of_the_bound_molecule_e": -1.8, "binding_energy_eV": {"r²SCAN+rVV10": -6.78, "rev-vdW-DF2": -6.31, "optB88-vdW": -6.23, "spread": "0.55 eV (8%)"}, "vibrations": "calculated", "desorption": {"log10_prefactor_per_second_at_400_C": 17.4, "log10_rate_constant_per_second": {"r²SCAN+rVV10": [-46.6, -32.3, -23.3], "rev-vdW-DF2": [-42.0, -28.8, -20.4], "optB88-vdW": [-41.3, -28.2, -19.9], "spread": [5.3, 4.1, 3.4]}}}, "fastest_reaction_by_r²SCAN+rVV10_at_400_C": {"equation": "MoCl₅ → MoCl₄* + Cl*", "doubts": ["Some of these results are doubtful; see the notes after them."], "sort": "scission of its Mo–Cl bond", "bader_charge_of_the_gas's_atoms_at_its_end_e": -2.19, "reaction_energy_eV": {"r²SCAN+rVV10": -7.56, "rev-vdW-DF2": -6.98, "optB88-vdW": -6.85, "spread": "0.71 eV (9%)"}, "vibrations": "calculated", "notes_on_the_results": {"doubts": ["No barrier was found on the path to its product, so its rate is an upper limit."]}}, "log10_rate_of_the_fastest_reaction_per_site_per_second": {"r²SCAN+rVV10": [4.1, 4.1, 4.0], "rev-vdW-DF2": [4.1, 4.1, 4.0], "optB88-vdW": [4.1, 4.1, 4.0], "spread": [0.0, 0.0, 0.0]}, "notes_on_the_results": {"doubts": ["The search for poses also met a reacted state (MoCl₅ → MoCl₃* + Cl* + Cl*) at about -7.7 eV in r²SCAN+rVV10, below the bound molecule and every product on the surface that is given. No path to it is given, so the molecule may be held more firmly than these values and rates suggest."]}}, "bare Al₂O₃": {"cell": "1.11 nm², 99 atoms before the gas, 1×1 k-points and 540 eV", "doubts": ["Some of these results are doubtful; see the notes after them."], "whole_molecule": {"held_by": "1 bond between its Mo and the face's O and 2 bonds between its Cl and the face's Al", "shortest_distances_Å": {"its Mo to the face's O": 1.9, "its Cl to the face's Al": 2.19}, "its_most_stretched_bond": "Mo–Cl, by 23%", "bader_charge_of_the_bound_molecule_e": -0.39, "binding_energy_eV": {"r²SCAN+rVV10": -2.86, "rev-vdW-DF2": -2.51, "optB88-vdW": -2.72, "HSE06-D3(BJ)": -3.01, "spread": "0.50 eV (17%)"}, "vibrations": "calculated", "desorption": {"log10_prefactor_per_second_at_400_C": 17.7, "log10_rate_constant_per_second": {"r²SCAN+rVV10": [-8.4, -2.6, 1.1], "rev-vdW-DF2": [-5.1, 0.0, 3.2], "optB88-vdW": [-7.1, -1.5, 1.9], "HSE06-D3(BJ)": [-9.9, -3.7, 0.2], "spread": [4.8, 3.7, 3.0]}}}, "fastest_reaction_by_r²SCAN+rVV10_at_400_C": {"equation": "MoCl₅ → MoCl₄* + Cl*", "doubts": ["Some of these results are doubtful; see the notes after them."], "sort": "scission of its Mo–Cl bond", "bader_charge_of_the_gas's_atoms_at_its_end_e": -0.53, "reaction_energy_eV": {"r²SCAN+rVV10": -3.22, "rev-vdW-DF2": -2.9, "optB88-vdW": -3.08, "HSE06-D3(BJ)": -3.33, "spread": "0.43 eV (13%)"}, "vibrations": "calculated", "notes_on_the_results": {"doubts": ["No barrier was found on the path to its product, so its rate is an upper limit."]}}, "log10_rate_of_the_fastest_reaction_per_site_per_second": {"r²SCAN+rVV10": [4.1, 4.1, 4.0], "rev-vdW-DF2": [4.1, 4.1, 3.0], "optB88-vdW": [4.1, 4.1, 3.8], "HSE06-D3(BJ)": [4.1, 4.1, 4.0], "spread": [0.0, 0.0, 1.0]}, "notes_on_the_results": {"doubts": ["The bound molecule has a bond far longer than in the gas (Mo–Cl, by 23%), so it's only loosely called whole."]}}}, "inhibitor_on_the_clean_surfaces": {"Mo(110)": {"cell": "1.12 nm², 64 atoms before the gas, 3×3 k-points and 510 eV", "whole_molecule": {"held_by": "10 bonds between its C and the face's Mo and 1 bond between its N and the face's Mo", "shortest_distances_Å": {"its C to the face's Mo": 2.2, "its N to the face's Mo": 2.3}, "its_most_stretched_bond": "C–C, by 5%", "bader_charge_of_the_bound_molecule_e": -0.97, "binding_energy_eV": {"r²SCAN+rVV10": -3.47, "rev-vdW-DF2": -3.16, "optB88-vdW": -2.94, "spread": "0.53 eV (15%)"}, "vibrations": "calculated", "desorption": {"log10_prefactor_per_second_at_400_C": 18.8, "log10_rate_constant_per_second": {"r²SCAN+rVV10": [-14.3, -6.9, -2.2], "rev-vdW-DF2": [-11.3, -4.6, -0.3], "optB88-vdW": [-9.2, -2.9, 1.0], "spread": [5.1, 4.0, 3.2]}}}, "fastest_reaction_by_r²SCAN+rVV10_at_400_C": {"equation": "aniline → NHPh* + H*, by N–H scission", "doubts": ["Some of these results are doubtful; see the notes after them."], "sort": "scission of its N–H bond", "lengths_at_its_top_Å": {"N–H, parting": 1.4}, "bader_charge_of_the_gas's_atoms_at_its_end_e": -1.69, "barrier_eV": {"r²SCAN+rVV10": 0.92, "rev-vdW-DF2": 0.9, "optB88-vdW": 0.92, "spread": "0.02 eV (2%)"}, "top_eV": {"r²SCAN+rVV10": -2.55, "rev-vdW-DF2": -2.26, "optB88-vdW": -2.02, "spread": "0.53 eV (21%)"}, "reaction_energy_eV": {"r²SCAN+rVV10": -3.72, "rev-vdW-DF2": -3.34, "optB88-vdW": -3.16, "spread": "0.56 eV (15%)"}, "vibrations": "calculated", "log10_prefactor_per_second_at_400_C": 13.5, "notes_on_the_results": {"doubts": ["By r²SCAN+rVV10 at 400 °C its H could return within a second, so its rate holds only if that H is carried off.", "Its reaction energy is that of a lower form of the product, to which no way was calculated."]}}, "log10_rate_of_the_fastest_reaction_per_site_per_second": {"r²SCAN+rVV10": [5.3, 5.3, 5.3], "rev-vdW-DF2": [5.3, 5.3, 5.3], "optB88-vdW": [5.3, 5.3, 5.3], "spread": [0.0, 0.0, 0.0]}, "other_reactions": [{"equation": "aniline → C₆H₆N* + H*, by C–H scission", "r²SCAN+rVV10": {"reaction_energy_eV": -3.48}}]}, "bare Al₂O₃": {"cell": "1.11 nm², 99 atoms before the gas, 1×1 k-points and 540 eV", "whole_molecule": {"held_by": "1 bond between its N and the face's Al", "shortest_distances_Å": {"its N to the face's Al": 2.03}, "its_most_stretched_bond": "N–C, by 4%", "bader_charge_of_the_bound_molecule_e": 0.03, "binding_energy_eV": {"r²SCAN+rVV10": -1.79, "rev-vdW-DF2": -1.62, "optB88-vdW": -1.82, "HSE06-D3(BJ)": -1.87, "ωB97M-V": -1.88, "spread": "0.26 eV (15%)"}, "vibrations": "calculated", "desorption": {"log10_prefactor_per_second_at_400_C": 17.8, "log10_rate_constant_per_second": {"r²SCAN+rVV10": [2.0, 5.6, 7.8], "rev-vdW-DF2": [3.7, 6.8, 8.8], "optB88-vdW": [1.8, 5.4, 7.6], "HSE06-D3(BJ)": [1.3, 5.0, 7.3], "ωB97M-V": [1.2, 4.9, 7.3], "spread": [2.5, 1.9, 1.5]}}}, "fastest_reaction_by_r²SCAN+rVV10_at_400_C": {"equation": "aniline → NHPh* + H*, by N–H scission", "doubts": ["Some of these results are doubtful; see the notes after them."], "sort": "scission of its N–H bond", "lengths_at_its_top_Å": {"N–H, parting": 1.31, "H–O, forming": 1.25, "N–Al, forming": 1.93}, "bader_charge_of_the_gas's_atoms_at_its_end_e": -0.22, "barrier_eV": {"r²SCAN+rVV10": 0.91, "rev-vdW-DF2": 0.85, "optB88-vdW": 0.99, "HSE06-D3(BJ)": 0.95, "ωB97M-V": 1.12, "spread": "0.27 eV (30%)"}, "top_eV": {"r²SCAN+rVV10": -0.89, "rev-vdW-DF2": -0.77, "optB88-vdW": -0.83, "HSE06-D3(BJ)": -0.92, "ωB97M-V": -0.76, "spread": "0.16 eV (18%)"}, "reaction_energy_eV": {"r²SCAN+rVV10": -1.78, "rev-vdW-DF2": -1.56, "optB88-vdW": -1.73, "HSE06-D3(BJ)": -1.88, "ωB97M-V": -1.82, "spread": "0.32 eV (18%)"}, "vibrations": "calculated", "log10_prefactor_per_second_at_400_C": 13.3, "notes_on_the_results": {"doubts": ["By r²SCAN+rVV10 at 400 °C its product mostly falls back, so its rate rests on the assumed further step, and would be higher if that is quicker."]}}, "log10_rate_of_the_fastest_reaction_per_site_per_second": {"r²SCAN+rVV10": [0.7, 0.2, -1.9], "rev-vdW-DF2": [0.2, -1.3, -3.2], "optB88-vdW": [-0.1, -0.3, -2.2], "HSE06-D3(BJ)": [0.9, 0.6, -1.3], "ωB97M-V": [0.3, 0.2, -1.7], "spread": [1.0, 1.9, 1.9]}}}, "inhibitor_layers": {"Mo(110)": {"form": "a layer of C₆H₆N from aniline, held by N–Mo and C–Mo bonds (aniline → C₆H₆N* + ½ H₂)", "molecules_in_the_cell": 4, "molecules_per_nm2": 2.6, "height_Å": 2.8, "bonds_to_the_face": {"N–Mo": {"for_each_molecule": 2.2, "mean_Å": 2.29}, "C–Mo": {"for_each_molecule": 9.5, "mean_Å": 2.43}}, "share_of_the_face_hidden_from_above": 0.93, "widest_opening_from_above_Å": 1.1, "widest_opening_with_one_missing_Å": 4.7, "energy_of_adding_the_first_eV": {"r²SCAN+rVV10": -3.3, "rev-vdW-DF2": -3.06, "optB88-vdW": -2.84, "spread": "0.46 eV (14%)"}, "loss_by_H₂": {"equation": "C₆H₆N* + H₂ → aniline + H*", "doubts": ["Some of these results are doubtful; see the notes after them."], "top_eV": {"r²SCAN+rVV10": 1.12, "rev-vdW-DF2": 1.14, "optB88-vdW": 1.23, "spread": "0.11 eV (10%)"}, "note": "In r²SCAN+rVV10 its top is crossed far faster than this, and the rate is set by the escape of what leaves.", "reaction_energy_with_the_by_product_adsorbed_eV": {"r²SCAN+rVV10": -0.27, "rev-vdW-DF2": -0.11, "optB88-vdW": -0.04, "spread": "0.23 eV (85%)"}, "reaction_energy_with_the_by_product_in_the_gas_eV": {"r²SCAN+rVV10": 2.42, "rev-vdW-DF2": 2.2, "optB88-vdW": 2.02, "spread": "0.40 eV (17%)"}, "the_same_with_the_product_settled_to_a_lower_form_which_the_rates_do_not_use_eV": {"r²SCAN+rVV10": 2.03, "rev-vdW-DF2": 1.83, "optB88-vdW": 1.66, "spread": "0.37 eV (18%)"}, "vibrations": "calculated", "notes_on_the_results": {"doubts": ["A stretch of its way has no located saddle, and a higher one may lie there.", "One of its bonds parts where no saddle was located, so its saddle is that of another stage.", "The layer is crowded, in that its weakest molecule gains 0.5 eV less than a lone one in r²SCAN+rVV10. Any one molecule's loss can relieve that, so a fast loss may only thin the layer."]}}}, "bare Al₂O₃": {"form": "a layer of C₆H₆N and H from aniline, held by N–Al bonds (aniline → C₆H₆N* + H*)", "molecules_in_the_cell": 3, "molecules_per_nm2": 2.7, "height_Å": 5.5, "bonds_to_the_face": {"N–Al": {"for_each_molecule": 1.3, "mean_Å": 1.94}}, "hydrogen_bonds": {"the face's O–H to its N": {"for_each_molecule": 0.3, "mean_Å": 1.8}, "its N–H to the face's O": {"for_each_molecule": 0.3, "mean_Å": 2.03}}, "share_of_the_face_hidden_from_above": 0.68, "widest_opening_from_above_Å": 4.4, "widest_opening_with_one_missing_Å": 6.0, "face's_protons_left_in_the_cell": {"O–H": 3}, "energy_of_adding_the_first_eV": {"r²SCAN+rVV10": -1.95, "rev-vdW-DF2": -1.81, "optB88-vdW": -1.91, "HSE06-D3(BJ)": -1.99, "ωB97M-V": -2.02, "spread": "0.21 eV (11%)"}}}, "precursor_on_a_full_layer": {"Mo(110)": {"cell": "1.54 nm², with 140 atoms in the slab and its layer, 2×2 k-points and a cutoff of 510 eV", "doubts": ["Some of these results are doubtful; see the notes after them."], "whole_molecule": {"held_by": "the charge that it has traded with the surface, with hydrogen bonding of its Cl to an inhibitor's H", "shortest_distances_Å": {"its Cl to an inhibitor's H": 2.27}, "height_of_its_Mo_above_the_undisturbed_layer's_highest_heavy_atom_Å": 3.3, "bader_charge_of_the_bound_molecule_e": -0.88, "binding_energy_eV": {"r²SCAN+rVV10": -2.32, "rev-vdW-DF2": -1.84, "optB88-vdW": -2.09, "spread": "0.48 eV (21%)"}, "vibrations": "estimated", "desorption": {"log10_prefactor_per_second_at_400_C": 16.8, "log10_rate_constant_per_second": {"r²SCAN+rVV10": [-4.1, 0.6, 3.5], "rev-vdW-DF2": [0.5, 4.1, 6.4], "optB88-vdW": [-2.0, 2.3, 4.9], "spread": [4.6, 3.5, 2.9]}}}, "fastest_reaction_by_r²SCAN+rVV10_at_400_C": {"equation": "[C₆H₅N]H* + MoCl₅ → [C₆H₅N]MoCl₄* + HCl, where the inhibitor's group is in square brackets", "sort": "an attack at the inhibitor's own N–H", "lengths_at_its_top_Å": {"N–H, parting": 1.53, "H–Cl, forming": 1.43, "Mo–N, forming": 1.88}, "barrier_eV": {"r²SCAN+rVV10": 1.76, "rev-vdW-DF2": 1.5, "optB88-vdW": 1.49, "spread": "0.27 eV (15%)"}, "reaction_energy_with_the_by_product_in_the_gas_eV": {"r²SCAN+rVV10": -0.73, "rev-vdW-DF2": -0.54, "optB88-vdW": -0.74, "spread": "0.20 eV (27%)"}, "desorption_barrier_of_the_by_product_eV": {"r²SCAN+rVV10": 0.6, "rev-vdW-DF2": 0.57, "optB88-vdW": 0.63, "spread": "0.06 eV (10%)"}, "vibrations": "estimated", "log10_prefactor_per_second_at_400_C": 12.0}, "note_on_the_rates": "They take the molecule to wait as the bound ion, whose coverage isn't known. An empty site's rate, which is an upper limit, has a log10 of 2.3 at 400 °C in r²SCAN+rVV10.", "log10_rate_of_the_fastest_reaction_per_site_per_second": {"r²SCAN+rVV10": [-1.2, 1.1], "rev-vdW-DF2": [-2.4, 0.5, 0.4], "optB88-vdW": [-2.3, 0.9, 2.0]}, "notes_on_the_results": {"doubts": ["The bound precursor is partly or wholly an ion, with no bond to the face or the layer. Such ions repel, so this binding holds only for about one to a cell, and doesn't show that they would fill the sites. No hybrid checked that transfer of charge, which semilocal functionals tend to overstate."]}}, "bare Al₂O₃": "It wasn't calculated, since this layer isn't shown to stay at any of these temperatures, by any of the methods."}, "precursor_on_a_layer_with_one_molecule_missing": {"Mo(110)": {"cell": "1.54 nm², with 127 atoms in the slab and its layer, 2×2 k-points and a cutoff of 510 eV", "not_searched": ["No further reaction was searched, since in the learned potential the precursor reacts freely with the face itself."], "whole_molecule": {"held_by": "bonding of its Mo to the face's Mo and bonding of its Cl to the face's Mo", "shortest_distances_Å": {"its Cl to the face's Mo": 2.48, "its Mo to the face's Mo": 2.53}, "height_of_its_Mo_above_the_undisturbed_layer's_highest_heavy_atom_Å": -0.2, "bader_charge_of_the_bound_molecule_e": -2.05, "binding_energy_eV": {"r²SCAN+rVV10": -6.45, "rev-vdW-DF2": -5.9, "optB88-vdW": -5.85, "spread": "0.60 eV (9%)"}, "vibrations": "estimated", "desorption": {"log10_prefactor_per_second_at_400_C": 18.1, "log10_rate_constant_per_second": {"r²SCAN+rVV10": [-42.8, -29.2, -20.6], "rev-vdW-DF2": [-37.5, -25.1, -17.2], "optB88-vdW": [-37.0, -24.7, -16.9], "spread": [5.8, 4.5, 3.7]}}}, "fastest_reaction_by_r²SCAN+rVV10_at_400_C": {"equation": "MoCl₅ → MoCl₄* + Cl*", "doubts": ["Some of these results are doubtful; see the notes after them."], "sort": "scission of its Mo–Cl bond", "reaction_energy_eV": {"r²SCAN+rVV10": -6.49, "rev-vdW-DF2": -5.87, "optB88-vdW": -5.77, "spread": "0.72 eV (11%)"}, "vibrations": "from the clean face and estimated", "notes_on_the_results": {"doubts": ["No barrier was found on the path to its product, so its rate is an upper limit.", "That nothing hinders its way from the gas is the learned potential's finding alone."]}}, "log10_rate_of_the_fastest_reaction_per_site_per_second": {"r²SCAN+rVV10": [4.1, 4.1, 4.0], "rev-vdW-DF2": [4.1, 4.1, 4.0], "optB88-vdW": [4.1, 4.1, 4.0], "spread": [0.0, 0.0, 0.0]}}, "bare Al₂O₃": "It wasn't calculated, since this layer isn't shown to stay at any of these temperatures, by any of the methods."}, "comparison": {"about": "These are calculated steps on ideal slabs, and no forecast of whether or where a film grows, even where the methods agree. A rule that we built on such steps called 22 of 50 published cases of selective deposition rightly (44%), where always saying “no selectivity” gets 25. What follows comes from the same states as the rates above. The precursor's uptake is how often an empty site gains it for at least a second. Where the bound molecule stays that long, every collision is assumed to count, less any that a calculated saddle before that state turns back. Otherwise it's the collisions times the chance of its likeliest reaction that leaves its central atom there. It has a range where a product can fall back or carry that atom off, or where the whole molecule, if it ignored its neighbours, would fill most sites but leaves within a second, as the further step that uses that state up takes a second or no time. Where r²SCAN+rVV10 has a by-product leave within that second, its calculated exit is the further step, and gives no range. By our own criterion the inhibitor stays where a lone molecule takes the layer's form within 100 s at 100 Pa, and then can't return to the gas within a second. A form that loses an H to a metal, or an acidic one to a bare metallic nitride's N or a metal's adsorbed O (whose hop to the metal is assumed), stays instead unless it's over 0.2 eV uphill in free energy, with that H adsorbed or gone as H₂ at 0.1 Pa, and always where we lack the H's energy. The layer is then taken to be complete, unless heat removes one of its molecules, or takes one over the top of a scission on a metal (other than a β hydrogen's), within a second, which may only thin it, and the precursor then has no rate. Nor has it where a form that wouldn't last crosses such a top, or loses one of two fragments other than H, sooner than it returns to the gas. Otherwise, where no form stays the surface is taken to be clean, though a few molecules may still break there, and where only another form does, whose layer wasn't calculated, the precursor has no rate. A layer is full by our own cut-off on what a further molecule gains, and a missing molecule's site is as it was before the inhibitor came. Further bonds, cross-links and reactions of a molecule's leftover ligands are left out, and only a few sorts of loss were searched. A form that has given off a by-product is assumed not to return, though on a hydroxylated oxide it might, by taking a neighbouring OH's proton.", "the_inhibitor's_fate": {"Mo(110)": {"note": "These leave out its decomposition, which has no calculated rate.", "r²SCAN+rVV10": ["stays unless it decomposes", "stays unless it decomposes", "stays unless it decomposes"], "rev-vdW-DF2": ["stays unless it decomposes", "stays unless it decomposes", "stays unless it decomposes"], "optB88-vdW": ["stays unless it decomposes", "stays unless it decomposes", "stays unless it decomposes"]}, "bare Al₂O₃": {"r²SCAN+rVV10": ["has no known fate (its layer's energies and a lone molecule's disagree)", "doesn't stay", "doesn't stay"], "rev-vdW-DF2": ["doesn't stay by the paths that were found", "doesn't stay", "doesn't stay"], "optB88-vdW": ["doesn't stay by the paths that were found", "doesn't stay", "doesn't stay"], "HSE06-D3(BJ)": ["has no known fate (its layer's energies and a lone molecule's disagree)", "doesn't stay", "doesn't stay"], "ωB97M-V": ["has no known fate (its layer's energies and a lone molecule's disagree)", "doesn't stay", "doesn't stay"]}}, "log10_of_the_precursor's_uptake_on_Mo(110)_over_that_on_bare Al₂O₃": {"without the inhibitor": {"r²SCAN+rVV10": [0.0, 0.0, 0.0], "rev-vdW-DF2": [0.0, 0.0, "0.0 to 1.1"], "optB88-vdW": [0.0, 0.0, 0.3], "spread": [0.0, 0.0, 1.1]}}, "at_400_C": {"the inhibitor": "By r²SCAN+rVV10, on Mo(110) the inhibitor stays unless it decomposes, and on bare Al₂O₃ it doesn't stay. On Mo(110) no rate is given for the layer's loss by heat. The film's own surface is like Mo(110), so in this model further doses of the inhibitor would fare on the film as they do there.", "without the inhibitor": "By r²SCAN+rVV10, on Mo(110) the precursor binds by 6.8 eV and stays, and is assumed to be taken up at every collision, which is an upper limit, as any barrier on its way in is left out. On bare Al₂O₃ the precursor binds by 2.9 eV and stays, and is assumed to be taken up at every collision, which is an upper limit, as any barrier on its way in is left out. On bare Al₂O₃ its bound state already has a bond far longer than in the gas, and so is partly reacted. Its calculated uptake is within tenfold on the two by all 3 methods. It's over 1 s⁻¹ on both by all 3 methods."}}, "run_times": {"about": "Measured hours of all the calculations that this pair draws on, most of which other records share. A card is a GPU.", "programs": ["dft", "dft", "PET-MAD-S 1.6.0", "simple-dftd3 1.7"], "r²SCAN+rVV10": {"core_hours": 956.41, "card_hours": 0.94}, "rev-vdW-DF2": {"core_hours": 100.43}, "optB88-vdW": {"core_hours": 99.86}, "HSE06-D3(BJ)": {"core_hours": 19.47}, "ωB97M-V": {"core_hours": 33.2}, "searches, and other runs": {"core_hours": 288.08, "card_hours": 0.19}}}